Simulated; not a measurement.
{"formula": "V3MoMn4", "space_group": "Pmmm", "property": "electric field gradients and quadrupole couplings", "method": {"name": "r²SCAN", "program": "dft", "known_error": "In our tests on 74 crystals, none a known magnet or with a U, 83 quadrupole couplings lay typically 10% from the measured ones, but small ones can be far off, and in four salts with nearly degenerate d orbitals Fe's Mössbauer splittings were mostly 1.6 to 3 times too large."}, "notes": ["The gradients are for atoms at rest. Vzz is the tensor's principal value of largest size. A coupling is the size of eQVzz/h, for the isotope's tabulated quadrupole moment Q (Stone, IAEA, INDC(NDS)-0833, 2021). A site's number counts its element's sites in the structure's order.", "The gradients are those of the magnetic state, whose order, uneven filling of the orbitals or slight distortion can give a site a gradient or an asymmetry that the structure's symmetry forbids. Where it makes a site's atoms differ, the largest is given. An NQR line leaves out the hyperfine field of that order, which would split it.", "The remaining notes are on the crystal's structure and ground state.", "r²SCAN can give a metal moments that are too large, or that the real one lacks, and can choose the wrong order.", "r²SCAN's large moments on V made several metals' volumes over 5% too large in our tests."], "caution": "Some of these results are doubtful; see the notes after them.", "structure": {"cell": {"a": 2.979, "b": 4.275, "c": 8.572}, "sites": [["V", "1a", 0, 0, 0], ["V", "2r", 0, 0.5, 0.2479], ["Mo", "1c", 0, 0, 0.5], ["Mn", "1f", 0.5, 0.5, 0], ["Mn", "1h", 0.5, 0.5, 0.5], ["Mn", "2s", 0.5, 0, 0.2468]], "relaxed_in": "r²SCAN", "starting_structure": "a calculated one from the Alexandria database"}, "values": {"sites": {"V1": {"Vzz_1e21_V_per_m2": -0.09, "asymmetry": 0.05, "Vzz_axis": "along b", "isotope": "51V", "quadrupole_coupling_size_MHz": 0.115, "highest_NQR_line_MHz": 0.025}, "V2": {"Vzz_1e21_V_per_m2": 0.31, "asymmetry": 0.1, "Vzz_axis": "along a", "isotope": "51V", "quadrupole_coupling_size_MHz": 0.385, "highest_NQR_line_MHz": 0.082}, "Mo": {"Vzz_1e21_V_per_m2": -1.59, "asymmetry": 0.53, "isotope": "95Mo", "quadrupole_coupling_size_MHz": 0.847, "highest_NQR_line_MHz": 0.242}, "Mn1": {"Vzz_1e21_V_per_m2": 0.3, "asymmetry": 0.78, "isotope": "55Mn", "quadrupole_coupling_size_MHz": 2.37, "highest_NQR_line_MHz": 0.651}, "Mn2": {"Vzz_1e21_V_per_m2": 0.76, "asymmetry": 0.46, "isotope": "55Mn", "quadrupole_coupling_size_MHz": 6.07, "highest_NQR_line_MHz": 1.76}, "Mn3": {"Vzz_1e21_V_per_m2": 0.61, "asymmetry": 0.04, "isotope": "55Mn", "quadrupole_coupling_size_MHz": 4.9, "highest_NQR_line_MHz": 1.47}}}, "ground_state": {"method": "r²SCAN", "program": "dft", "energy_above_hull_meV_per_atom": 71, "magnetic_order": "ferrimagnetic"}, "notes_on_the_results": {"notes": ["At V1, a coarser mesh of k-points changes the gradient by 14%.", "By Löwdin's projections, V1's d orbitals hold 3.93 electrons, and dxy + dx²−y² − (dxz + dyz)/2 − dz² is 0.00, with z along the axis of Vzz; V2's d orbitals hold 3.92 electrons, and dxy + dx²−y² − (dxz + dyz)/2 − dz² is +0.01, with z along the axis of Vzz. These counts move charge from anions to cations, so they compare only between sites with like neighbours, and to about 0.03 electron. A positive imbalance makes Vzz more positive, but uneven p orbitals, which aren't counted, often outweigh it.", "At Mo, Mn1, Mn2 and Mn3, a coarser mesh of k-points may change the gradient by up to a quarter, or by 0.04 × 10²¹ V/m² where it is small."]}, "run_times": {"this_property": ["r²SCAN single point with electric field gradients, 2 runs (8 atoms, spin-polarised): 90 s (1,728 k-points) and 2.5 min (3,528 k-points) on 16 vCPUs (Intel Xeon).", "r²SCAN single point (8 atoms, 768 k-points, spin-polarised): 53 s on 16 vCPUs (Intel Xeon).", "Together these used 78 vCPU-minutes."]}}